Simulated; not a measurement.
{"formula": "CsCl", "space_group": "Pm-3m", "property": "relaxed structure and ground state", "method": {"name": "r²SCAN+rVV10", "program": "dft", "in_general": "The crystal is relaxed with density functional theory in a plane-wave PAW code, using r²SCAN+rVV10, with spin. That is r²SCAN, a meta-GGA functional, with the nonlocal rVV10 term for dispersion forces. DFT starts from a learned potential's guess (PET-MAD or PET-OMat) where that lies near the starting structure, and from the starting structure too where the guess goes far. A few collinear magnetic orders are tried wherever a moment survives, and the relaxation keeps the starting symmetry unless such an order lowers it. All this is at 0 K, for perfectly ordered crystals, without zero-point energy, spin–orbit coupling or a Hubbard U."}, "values": {"volume_Å3_per_atom": 34.08, "density_g_per_cm3": 4.1, "formation_energy_eV_per_atom": -2.341, "cohesive_energy_eV_per_atom": 3.39, "band_gap_eV": 5.81, "least_direct_gap_eV": 5.81, "magnetic_order": "none"}, "structure": {"cell": {"a": 4.085}, "sites": [["Cs", "1a", 0, 0, 0], ["Cl", "1b", 0.5, 0.5, 0.5]], "relaxed_in": "r²SCAN+rVV10", "starting_structure": "a measured one from the Crystallography Open Database", "before_relaxation": {"space_group": "Pm-3m", "cell": {"a": 4.115}, "sites": [["Cs", "1a", 0, 0, 0], ["Cl", "1b", 0.5, 0.5, 0.5]]}}, "measured": ["Measured at an unlisted temperature: a = 4.123 Å (Wyckoff, Crystal Structures, volume 1, 1963; COD 9008789). The relaxed volume is 2.7% smaller.", "The calculation began from the structure of COD 9009743 (the Crystallography Open Database).", "That cell is probably in kX units, and so 0.2% too short, which makes its volume 0.6% too small."], "notes_on_the_results": {"notes": ["Relaxed CsCl: space group Pm-3m, 2 atoms in the primitive cell, 34.08 Å³ per atom, 4.10 g/cm³", "Neighbours: Cs has 8 Cl at 3.54 Å [CsCl₈ cube]. Cl has 8 Cs at 3.54 Å.", "Formation energy: −2.341 eV per atom, from bcc Cs (space group Im-3m) and Cl₂ molecules.", "Magnetism: no moments survive from a start with parallel spins.", "Band gap (r²SCAN+rVV10): 5.81 eV, direct, at Γ."]}, "run_times": {"this_calculation": ["r²SCAN+rVV10 single point, 2 runs (2 atoms): 2 s (9×9×9 k-mesh) and 5 s (128 k-points, spin-polarised) on 4 vCPUs (Intel Xeon).", "r²SCAN+rVV10 relaxation (2 atoms, 128 k-points, 5 steps): 7 s on 4 vCPUs (Intel Xeon).", "r²SCAN+rVV10 single point with band energies, 2 runs (2 atoms, 128 k-points): 2 s (bands at 2 k-points) and 3 s (bands at 48 k-points) on 4 vCPUs (Intel Xeon).", "Together these used 76 vCPU-seconds."]}}